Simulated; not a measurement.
{"formula": "Y3IrPt2Zn3", "space_group": "P-62m", "property": "optical response and colour of a metal", "method": {"name": "r²SCAN", "program": "dft", "known_error": "In our tests on 21 metals, its reflectance near 633 nm missed the measured one by 4 percentage points in the median, but by 19 to 28 in copper, TiN and AuAl₂, and in an earlier test by 38 in VN."}, "notes": ["The spectrum is that of independent particles, without local fields or spin–orbit coupling. The free electrons' damping isn't calculated, but taken as 0.1 eV. The transitions between bands are smeared by 0.1 eV, and their lifetimes, which would smooth peaks and dips, are left out.", "A reflectance is a flat surface's at normal incidence, and the colour is that of its mirror reflection in daylight. They and ε are means over polarisations. The film is free-standing and has that mean ε, and the sunlight is AM1.5G. The sphere is far smaller than the wavelength, and a value for a range is a mean over photon energy. The dip is the lowest clear local minimum from 390 to 750 nm, and its place is only rough.", "The lowest plasmon is taken as the first energy at which ε₁ rises through zero with an ε₂ under 2, or under 5 if that zero is sharp. The strongest peak of energy loss can lie far higher. Over 8 eV ε₁ often grazes zero, so the plasmon can be many eV wide, and another zero could have counted. Its energy hasn't been tested against measurement."], "structure": {"cell": {"a": 7.177, "c": 3.907}, "sites": [["Y", "3f", 0.4018, 0, 0], ["Ir", "1a", 0, 0, 0], ["Pt", "2d", "1/3", "2/3", 0.5], ["Zn", "3g", 0.7573, 0, 0.5]], "relaxed_in": "r²SCAN", "starting_structure": "a calculated one from the Open Quantum Materials Database"}, "values": {"unscreened_plasma_energy_of_free_electrons_eV": 3.49, "least_unscreened_plasma_energy_over_polarisations_eV": 3.06, "polarisation_of_plasmon_and_onset": "along c", "lowest_plasmon_eV": 13.81, "interband_onset_eV": null, "reflectance_percent": {"450 nm": 46, "550 nm": 49, "633 nm": 62, "650 nm": 64}, "permittivity_at_633_nm": {"ε1": -8.2, "ε2": 14}, "dip_in_reflectance": {"wavelength_nm": 490, "reflectance_percent": 41}, "interband_ε2": {"0.5 eV": 100, "0.75 eV": 57, "1 eV": 35, "1.25 eV": 31, "1.5 eV": 26, "2 eV": 13, "3 eV": 13, "5 eV": 6.7}, "plasmonic_quality_−ε1/ε2_at_633_nm": 0.61, "colour_CIELAB": {"L*": 76, "a*": 9, "b*": 6, "C*": 11}, "sunlight_absorbed_by_an_opaque_piece_percent": 39, "daylight_through_a_10_nm_film_percent": 36, "width_of_hyperbolic_range_eV": 0.0, "absorption_of_a_small_sphere_in_water_um2_per_um3": {"400 to 700 nm": 19, "700 to 1350 nm": 4.9}, "mean_interband_ε2_from_800_to_2500_nm": 44}, "ground_state": {"method": "r²SCAN", "program": "dft", "energy_above_hull_meV_per_atom": 14, "magnetic_order": "none"}, "notes_on_the_results": {"notes": ["The free electrons' plasma energy is 3.49 eV (3.1 across c and 4.2 along c). The plasmon is given for light polarised along c, where the crystal conducts best. That polarisation's ε₁ first rises through zero at 2.56 eV, but with an ε₂ of 11 that is too damped to count as a plasmon. The lowest zero that is sharp, or has little loss, is the plasmon at 13.81 eV.", "Up to 8 eV, the mean ε₂ of the transitions between bands has a local peak of 15 at 2.8 eV. For light polarised along c, the ε₂ of the transitions between bands is already over 1 at 0.3 eV, the lowest energy that is looked at, so no onset is given. A clear window, in which it stays under 1 just above the plasmon, is looked for only where the plasmon lies under 5 eV.", "Between 0.5 and 5 eV, a small sphere of it in water absorbs with its most prominent peak at 2.35 eV, where its cross-section for each volume is 24 μm² per μm³ and ε is −1.4 + 9.5i for the polarisation that absorbs most. By 5 eV that cross-section has risen further, to 69. The sphere's plasmon needs ε₁ near −3.5 and a small ε₂.", "From 2.81 eV to 3.11 eV, ε₁ is negative for one polarisation and positive for another, and that is the widest of several such stretches. But to count as hyperbolic it has to be larger in size than ε₂ in both, and no such range is 0.05 eV wide. Within that stretch it comes nearest at 2.92 eV, where ε is −2.3 + 14i across c and 2.0 + 13i along c."]}, "run_times": {"this_property": ["r²SCAN single point with independent-particle optics (9 atoms, 396 k-points, 145 bands, k·p interpolation between the k-points): 1.7 min on 4 vCPUs (AMD EPYC)."]}}